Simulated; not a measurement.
{"formula": "SrS4O13", "space_group": "C2/c", "property": "relaxed structure and formation energy", "method": {"name": "r²SCAN", "program": "dft", "known_error": "On oxides and halides in our tests, it missed measured formation enthalpies by 0.07 eV per atom and volumes by 1% on average. Its competing phases and elements may have used one too. Put on one zero, their energies agreed within 0.13 meV per atom in nine of ten, but about one magnetic run in fifty ended in another state."}, "notes": ["A learned potential took the relaxation's first steps, and DFT finished it. No distortion of lower symmetry was looked for, except any that an order of spins or orbitals brings, so the crystal may be unstable against one.", "The hull is built from a list of measured and predicted phases of these elements, in the same method. Most of those were relaxed by a learned potential and then loosely by DFT, which in a few left the potential's cell as it was.", "A label such as S1 counts that element's sites, in the structure's order.", "The formation energy is relative to fcc Sr (ferromagnetic in r²SCAN, unlike the real metal; the moments lower that metal by about 8 meV per Sr atom), orthorhombic S₈ and O₂ molecules.", "Our list of phases has no other structure of this formula, so none was compared.", "The gap in r²SCAN is typically 20 to 30% too narrow, by our tests."], "values": {"formation_energy_eV_per_atom": -1.596, "energy_above_hull_meV_per_atom": 0, "cohesive_energy_eV_per_atom": 4.4, "band_gap_eV": 5.73, "gap_is_direct": true, "least_direct_gap_eV": 5.73, "density_g_per_cm3": 2.89, "volume_Å3_per_atom": 13.54, "magnetic_order": "none", "dimensions_of_bonding": 3, "is_polar": false, "nearest_neighbours_Å": {"S–O": 1.42, "Sr–O": 2.55}, "neighbours": {"Sr": "10 O at 2.55 to 2.87 Å", "S1": "4 O (2 at 1.42, 1 at 1.52 and 1 at 1.63 Å)", "S2": "4 O (3 at 1.43 and 1 at 1.82 Å)", "O1": "2 S at 1.63 Å (125° apart)", "O2, O3, O5 and O7": "1 S at 1.42 to 1.43 Å and 1 Sr at 2.65 to 2.87 Å", "O4": "2 S at 1.52 and 1.82 Å (124° apart)", "O6": "1 S at 1.43 Å and 1 Sr at 2.55 Å"}, "lowest_mixture_of_other_formulas": [{"formula": "SrS3O10", "space_group": "P2_1/c", "share_of_atoms": 0.778, "formation_energy_eV_per_atom": -1.731, "structure_is_by_analogy": true}, {"formula": "SO3", "space_group": "P2_1/c", "share_of_atoms": 0.222, "formation_energy_eV_per_atom": -1.117, "structure_is_from": "the Materials Project"}], "energy_above_that_mixture_meV_per_atom": -2}, "structure": {"cell": {"a": 9.079, "b": 11.556, "c": 9.392, "beta": 98.34}, "sites": [["Sr", "4e", 0, 0.1926, 0.25], ["S", "8f", 0.1006, 0.3307, 0.8845], ["S", "8f", 0.2389, 0.0534, 0.5778], ["O", "4e", 0, 0.6045, 0.25], ["O", "8f", 0.006, 0.2611, 0.9577], ["O", "8f", 0.1254, 0.0072, 0.1388], ["O", "8f", 0.1456, 0.4373, 0.9756], ["O", "8f", 0.1537, 0.3837, 0.3256], ["O", "8f", 0.1987, 0.1017, 0.4371], ["O", "8f", 0.2223, 0.2775, 0.8298]], "relaxed_in": "r²SCAN", "before_relaxation": {"source": "a guess, made by putting other elements into another crystal's structure, and relaxing or resizing it with learned potentials", "space_group": "C2/c", "cell": {"a": 9.118, "b": 11.628, "c": 9.387, "beta": 98.3}, "sites": [["Sr", "4e", 0, 0.1942, 0.25], ["S", "8f", 0.0997, 0.3315, 0.8851], ["S", "8f", 0.2378, 0.0517, 0.5771], ["O", "4e", 0, 0.6045, 0.25], ["O", "8f", 0.0047, 0.2635, 0.9594], ["O", "8f", 0.1249, 0.0106, 0.1361], ["O", "8f", 0.1447, 0.4381, 0.9756], ["O", "8f", 0.1576, 0.3849, 0.3244], ["O", "8f", 0.1983, 0.1007, 0.4366], ["O", "8f", 0.2208, 0.2772, 0.8314]]}}, "notes_on_the_results": {"notes": ["Through its 10 O, Sr shares corners with 10 S. Through its 4 O, S1 shares corners with 2 Sr and 2 S (S–O–S 124 to 125°). Through its 4 O, S2 shares corners with 3 Sr and 1 S (S–O–S 124°).", "The relaxed crystal is itself among the listed phases, one built by analogy with a form of BaS₄O₁₃.", "No moments survive from a start with parallel spins.", "The band gap is direct, at Γ."]}, "run_times": {"relaxation_and_ground_state": ["The learned potential PET-MAD, first guess at the structure, which DFT may not use (36 atoms): 13 s on 4 vCPUs (AMD EPYC).", "r²SCAN single point, 2 runs (36 atoms): 15 s (3×3×3 k-mesh, spin-polarised) and 16 s (100 k-points) on 16 vCPUs (AMD EPYC).", "r²SCAN relaxation (36 atoms, 3×3×3 k-mesh, 10 steps): 21 s on 16 vCPUs (AMD EPYC).", "r²SCAN single point with band energies, 2 runs (36 atoms, 18 k-points): 12 s (bands at 21 k-points) and 21 s (bands at 76 k-points) on 16 vCPUs (AMD EPYC).", "Together these used 24 vCPU-minutes."]}}